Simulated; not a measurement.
{"formula": "PbS", "space_group": "Fm-3m", "property": "the elastic constants, and the bulk, shear and Young's moduli", "method": {"name": "small strains, starting from the crystal as relaxed in SCAN", "program": "VASP 6.6.1", "run_in": "SCAN", "as_run": ["VASP strained the relaxed crystal, in SCAN."], "in_general": "The cell is strained slightly along each independent direction, its atoms are relaxed, and the elastic constants are read from the stresses, in the ground state's own method and magnetic order. The moduli are Hill's means for a dense polycrystal at 0 K. They say how a perfect crystal gives at first, and nothing of when it yields or breaks. Our DFT code, VASP or ABINIT gives the forces and stresses, and our own scripts fit the constants to them. Outside our DFT code they also relax the atoms, and they correct VASP's stress for its cutoff."}, "notes": ["VASP strained the relaxed crystal, in SCAN."], "values": {"bulk_modulus_in_GPa": 56, "shear_modulus_in_GPa": 33, "Young's_modulus_in_GPa": 83}, "structure": {"cell": {"a": 5.955}, "sites": [["Pb", "4a", 0, 0, 0], ["S", "4b", 0.5, 0.5, 0.5]], "relaxed_in": "SCAN", "starting_structure": "a measured one from the Crystallography Open Database"}, "notes_on_the_results": {"notes": ["Elastic constants in GPa (atoms relaxed under strains of about 1%): C₁₁ = 138, C₁₂ = 14.7, C₄₄ = 21.6.", "A polycrystal, by Hill's mean: bulk modulus 55.7 GPa, shear modulus 33.3 GPa, Young's modulus 83.4 GPa, Poisson's ratio 0.25."]}, "run_times": {"this_calculation": ["The learned potential PET-OMat, finite-difference Hessian to precondition DFT's relaxation, 2 runs (2 atoms): 1 s each on 4 vCPUs (AMD EPYC).", "VASP, SCAN relaxation in a fixed cell for the elastic constants, 2 runs (2 atoms, 7×7×7 k-mesh, 1 step): 42 to 43 s each on 4 vCPUs (AMD EPYC).", "Together these used 5.8 vCPU-minutes."]}}